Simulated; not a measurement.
{"formula": "SrLaMn2O6", "space_group": "Imm2", "property": "plasma frequency and Fermi velocity", "method": {"name": "r²SCAN+U (U = 1.7 eV on Mn)", "program": "The DFT code and BoltzTraP2 26.3.1", "known_error": "In our tests on 28 metals, its plasma frequencies missed the measured ones by 13% in the median and were mostly too high, most of all in the magnets Fe and FeSn, at 1.7 and 2.6 times the measured."}, "notes": ["BoltzTraP2 interpolated the bands from 729 irreducible k-points. The sums over the Fermi surface are at 300 K, without spin–orbit coupling. The plasma frequency is Drude's, unscreened. All electrons are taken to have one mean free path λ, which isn't calculated. Correlations that make electrons heavier are left out.", "These figures depend on the U, and this method can leave a real Mott insulator metallic.", "These are the figures of the magnetic order that is given, and can change much with that order.", "The remaining notes are on the crystal's structure and ground state.", "r²SCAN+U can choose the wrong magnetic order, or give one to a crystal that really has none."], "caution": "The crystal's structure or ground state is in some doubt; see the notes after the results.", "values": {"plasma_frequency_eV": 3.28, "rms_fermi_velocity_1e5_m_per_s": 6.54, "resistivity_times_mean_free_path_1e-16_ohm_m2": 31.0, "lowest_plasma_frequency_eV": 2.98, "highest_plasma_frequency_eV": 3.43, "resistivity_times_mean_free_path_along_best_axis_1e-16_ohm_m2": 29.8, "resistivity_times_mean_free_path_along_worst_axis_1e-16_ohm_m2": 33.3, "spin_polarisation_of_current_percent": 100}, "structure": {"cell": {"a": 5.458, "b": 7.675, "c": 5.502}, "sites": [["Sr", "2a", 0, 0, 0], ["La", "2b", 0, 0.5, 0.0033], ["Mn", "4d", 0, 0.2499, 0.5004], ["O", "2a", 0, 0, 0.4585], ["O", "2b", 0, 0.5, 0.554], ["O", "8e", 0.2462, 0.2746, 0.2463]], "relaxed_in": "r²SCAN+U (U = 1.7 eV on Mn)", "starting_structure": "a guess, made by putting other elements into another crystal's structure, and relaxing or resizing it with learned potentials"}, "ground_state": {"method": "r²SCAN+U", "program": "dft", "energy_above_hull_meV_per_atom": 0, "magnetic_order": "ferromagnetic"}, "notes_on_the_results": {"notes": ["The plasma frequency is 3.43 eV along a, 3.40 along c and 2.98 along b, with a root mean square of 3.28.", "The resistivity times λ is 29.8 × 10⁻¹⁶ Ω m² along a, 30.2 along c and 33.3 along b, with a harmonic mean of 31.0.", "The mean plasma frequency is 3.28 eV for the majority spin and 0.00 eV for the minority spin, which add in squares. In these sums the two spins have 0.11 and 0.00 states per eV and atom. With one relaxation time, the current's spin polarisation is 100%, in favour of the majority spin.", "The remaining notes are on the crystal's structure and ground state.", "The crystal's relaxation began in space group Pmn2_1 with 20 atoms in the primitive cell, and ended within 0.03 Å of the higher symmetry of space group Imm2.", "The crystal comes out as a metal with its U, which suits insulators: a U favours moments, and an order of charges or orbitals that would open a gap can be missed."]}, "run_times": {"this_property": ["r²SCAN+U single point with band energies, 5 runs (10 atoms, 9×9×9 k-mesh, spin-polarised): from 23 s (bands at 280 k-points) to 37 s (bands at 320 k-points) on 16 vCPUs, summing to 2.4 min.", "BoltzTraP2, band interpolation and Boltzmann transport, 3 runs (10 atoms, 2 bands): from 6 s (110 irreducible k-points) to 7 s (729 irreducible k-points) on 4 vCPUs (AMD EPYC), summing to 19 s.", "Together these used 40 vCPU-minutes."]}}